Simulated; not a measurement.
{"formula": "ScMnFe", "space_group": "Imma", "property": "surface energy and work function", "of": {"face": "(1 0 1)", "terminations": ["half a plane of Mn, with Sc at 0.65 Å beneath it as cut", "half a plane of Mn, with Sc at 0.39 Å beneath it as cut"]}, "method": {"name": "r²SCAN on a slab", "program": "dft", "known_error": "In our r²SCAN tests on four faces of Fe and Ni, work functions were 0.25 to 1.0 eV too low, and Fe's mean surface energy matched measurement; other magnets' are untested."}, "notes": ["The slab was started in the crystal's magnetic order, and no other was tried at the face.", "The surface stress is rough: in our test on one face of a metal, it went from 0.8 to 1.9 N/m with the mesh and the thickness.", "The moments are sizes, for each element's outermost atoms, however deep those lie. Each is within a sphere whose radius is about 0.4 of its atom's shortest bond, so a change in that bond at the face changes the value by that alone.", "The cut leaves half of one plane on each side, and a face that ends in a whole plane can have very different values.", "The slab's two sides differ, so its energy and stress are their means, and any pair of numbers is in the order of the terminations.", "The slab is bare and stoichiometric. A learned potential (PET-OMat) chose its cut and starting positions, from which r²SCAN relaxed it, with its middle held. A reconstruction may have been missed, and no other thickness was tried.", "The remaining notes are on the crystal's structure and ground state.", "r²SCAN puts the magnetic metals Cr, Fe and Co too low in energy beside many of their compounds, so one that has been made can seem unstable, most of all where that element is among its competing phases.", "r²SCAN can give a metal moments that are too large, or that the real one lacks, and can choose the wrong order.", "r²SCAN's large moments on Mn made several metals' volumes over 5% too large in our tests."], "caution": "The crystal's structure or ground state is in some doubt; see the notes after the results.", "values": {"mean_surface_energy_J_per_m2": 1.92, "work_function_eV": [2.95, 3.15], "mean_tensile_surface_stress_averaged_over_directions_N_per_m": 1.4, "outer_atoms_move_out_from_slab_middle_A": [{"Mn": 0.02}, {"Mn": 0.02}], "moment_within_spheres_of_topmost_atoms_μB": [{"Mn": 4.02, "Fe": 2.49}, {"Mn": 4.11, "Fe": 2.49}], "their_moment_within_spheres_in_the_crystal_μB": [{"Mn": 3.19, "Fe": 2.41}, {"Mn": 3.19, "Fe": 2.41}]}, "structure": {"cell": {"a": 5.038, "b": 5.055, "c": 7.321}, "sites": [["Sc", "4e", 0, 0.25, 0.626], ["Mn", "4c", 0.25, 0.25, 0.25], ["Fe", "4a", 0, 0, 0]], "relaxed_in": "r²SCAN", "starting_structure": "a calculated one from the Alexandria database", "slab": {"atoms": 36, "thickness_A": 12.5, "surface_cell": {"a": 5.05, "b": 8.89, "gamma": 90.0}}}, "ground_state": {"method": "r²SCAN", "program": "dft", "energy_above_hull_meV_per_atom": 91, "magnetic_order": "antiferromagnetic"}, "notes_on_the_results": {"notes": ["The cut breaks 22.3 Sc–Mn (2.91 to 3.08 Å), 17.8 Sc–Fe (2.89 to 3.04 Å), 13.4 Sc–Sc (3.11 to 3.13 Å), 8.9 Mn–Fe (2.52 to 2.59 Å) and 4.5 Mn–Mn (2.52 Å) bonds per nm², for the two new faces together.", "Another cut of this face gives 1.76 J/m², as the mean of its two sides.", "The remaining notes are on the crystal's structure and ground state.", "In its magnetic order, a distortion shifts atoms by up to 0.08 Å, which is averaged out in the structure that is given."]}, "run_times": {"this_property": ["The learned potential PET-OMat, first guess at the structure, which DFT may not use (12 atoms): 12 s on 4 vCPUs (AMD EPYC).", "The learned potential PET-OMat, screening and relaxations of candidate slabs, 4 runs (at most 96 atoms): from 59 s (1 face) to 2.7 min (12 faces) on 16 vCPUs, summing to 6.3 min.", "r²SCAN relaxation in a fixed cell, 6 runs (spin-polarised, cell with vacuum): from 3.7 min (36 atoms, 40 k-points, 6 steps) to 28 min (72 atoms, 20 k-points, 6 steps) on 16 vCPUs (Intel Xeon), summing to 66 min.", "r²SCAN single point, 11 runs (spin-polarised): from 76 s (12 atoms, 1,089 k-points) to 12 min (72 atoms, 42 k-points, cell with vacuum) on 16 vCPUs, summing to 46 min.", "Together these used 32 vCPU-hours.", "These runs were for 6 cuts of its faces together."]}}